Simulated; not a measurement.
{"formula": "SrB4S7", "space_group": "Pmn2_1", "property": "electronic permittivity and Born charges", "method": {"name": "HSE06 perturbation theory, with the ions held, on the structure from r²SCAN", "program": "dft", "known_error": "In our tests of HSE06 on 19 crystals without moments, the electronic permittivity was typically 2% from the measured one, and at worst 35% too low."}, "notes": ["The indices and the reflectance, at normal incidence, hold well below the gap and above the vibrations, and the polarisability is by Clausius and Mossotti's relation. A single permittivity is a mean over directions, and the single index and the reflectance follow from the mean electronic permittivity. The principal indices are listed lowest first, and the birefringence is their spread.", "Tensors have x along a and y in the plane of a and b, and a Born tensor is that of the atom at its site's listed position, with a row for each direction of the field. An element's sites are numbered in the structure's order.", "The structure's stability wasn't tested in HSE06.", "The remaining notes are on the crystal's structure and ground state.", "The gap in r²SCAN is typically 20 to 30% too narrow, by our tests."], "caution": "Some of these results are doubtful; see the notes after them.", "values": {"electronic_permittivity": 5.66, "refractive_index": 2.38, "principal_refractive_indices": [2.365, 2.376, 2.398], "birefringence": 0.033, "reflectance_below_the_gap": 0.167, "electronic_polarisability_Å3_per_formula_unit": 28.2, "electronic_permittivity_tensor": [[5.65, 0, 0], [0, 5.59, 0], [0, 0, 5.75]], "born_charges_e": [{"site": "Sr", "mean": 2.89, "tensor": [[3.01, 0, 0], [0, 2.83, 0.01], [0, -0.02, 2.83]]}, {"site": "B1", "mean": 1.65, "tensor": [[1.63, -0.29, -0.35], [0.09, 1.78, -0.17], [0.09, 0.04, 1.53]]}, {"site": "B2", "mean": 1.63, "tensor": [[1.71, -0.04, -0.28], [-0.41, 1.45, 0.21], [0.13, -0.03, 1.74]]}, {"site": "S1", "mean": -1.49, "tensor": [[-2.04, 0, 0], [0, -1.2, -0.08], [0, -0.25, -1.23]]}, {"site": "S2", "mean": -1.46, "tensor": [[-1.41, 0.3, 0.13], [0.4, -1.68, 0.07], [0.05, 0.14, -1.3]]}, {"site": "S3", "mean": -1.41, "tensor": [[-1.42, -0.29, 0.43], [-0.24, -1.35, 0.33], [0.34, 0.22, -1.46]]}, {"site": "S4", "mean": -1.11, "tensor": [[-1.0, -0.11, -0.22], [-0.09, -1.03, 0.27], [-0.28, 0.17, -1.31]]}]}, "structure": {"cell": {"a": 13.227, "b": 5.511, "c": 5.321}, "sites": [["Sr", "2a", 0, 0.1918, 0], ["B", "4b", 0.1232, 0.6716, 0.4073], ["B", "4b", 0.248, 0.1755, 0.4263], ["S", "2a", 0, 0.8172, 0.5263], ["S", "4b", 0.1252, 0.337, 0.5013], ["S", "4b", 0.1259, 0.7137, 0.0487], ["S", "4b", 0.2392, 0.8418, 0.549]], "relaxed_in": "r²SCAN", "starting_structure": "a calculated one from the Alexandria database"}, "ground_state": {"method": "r²SCAN", "program": "dft", "energy_above_hull_meV_per_atom": 15, "magnetic_order": "none"}, "notes_on_the_results": {"notes": ["Those differ slightly, which adds to the error of any difference between the runs, and can by itself fail a check.", "The field's k-mesh was a little too coarse. So HSE06's response is corrected by two thirds of the change that r²SCAN shows from that mesh to a converged one, since HSE06's electronic permittivity changed by about that share in our tests. Uncorrected, the mean electronic permittivity is 5.49."]}, "run_times": {"this_property": ["HSE06 single point (24 atoms, 8 k-points): 20 s on 16 vCPUs (AMD EPYC).", "HSE06 DFPT permittivity and Born charges with their ground state (24 atoms, 8 k-points): 10 min on 16 vCPUs (AMD EPYC).", "r²SCAN DFPT permittivity and Born charges with their ground state (24 atoms, 8 k-points): 44 s on 16 vCPUs (AMD EPYC).", "r²SCAN DFPT permittivity and Born charges with their ground state (24 atoms, 24 k-points, further k-points of its own for the field's response): 28 s on 16 vCPUs (AMD EPYC).", "Together these used 3.1 vCPU-hours."]}}